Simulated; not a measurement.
{"property": "how strain changes a hop's barrier", "host": "diamond", "formula": "C", "defect": "an interstitial Mn", "symbol": "Mn_i", "method": "Plane-wave PAW DFT, in a supercell of 256 sites with one k-point away from Γ, Gaussian smearing of 0.01 eV and no symmetry, at 0 K and without vibrations, dispersion or spin–orbit coupling. The starts are the lowest form and the highest saddle of the lowest path for long-range travel that a search with elastic bands had found in r²SCAN, without strain and with an older build. r²SCAN relaxed the atoms to 0.005 eV/Å without strain, and to 0.01 at each strain of the series. The saddle, to twice those forces, came from a minimum-mode search that tested its curvature and order once but not its ends, and was mostly followed by relaxations across that mode and our own Newton steps along it. HSE06 and PBEsol each moved the atoms again, without strain. Each method has its own lattice and elastic constants, and its cutoff's middle is 570 eV in r²SCAN, 390 eV in HSE06 and 390 eV in PBEsol. Each relaxed cell was searched for lower electronic states. A strained one starts from the unstrained structure and magnetic order, so another form may come lower under strain. Dipoles come from the stress less the perfect supercell's, averaged over the defect's own symmetry. Charged formation energies have Kumagai and Oba's correction, with r²SCAN's static permittivity and its slope in the strain. Their dipoles take the band edge's own slope, in place of the program's estimated offset. A barrier is a plain difference of energies.", "known_error": "This kind missed its check against measurements. The main methods missed five measured migration volumes, all small, by 93% of their mean size on average. Only one was in a host with a gap, germanium, where r²SCAN has the right sign but over twice the size. No saddle's anisotropy was checked. A migration volume can depend on the supercell's size, mostly in oxides and Ge. In r²SCAN a larger supercell changed 13 of 77 migration volumes by over 10% and 0.5 Å³, with a median of 19% among those. Ten of them were among the 32 in oxides, and two among the five in Ge.", "definitions": "Strain and stress are positive in tension. The conventional cell's a lies along x and its b in the plane of x and y, and tensors are listed as xx, yy, zz, yz, xz and xy. The elastic dipole is minus the formation energy's slope in the strain, with the atoms' chemical potentials fixed. The relaxation volume is that energy's slope in the pressure, where 1 Å³ is 6.24 meV/GPa. It's the crystal's change of volume at a fixed number of sites. An atom's listed neighbours are only its nearest, and may leave out bonds that are over about a tenth longer. A charged defect's values depend on where its electrons go, and have the Fermi level tied to the valence band's top unless they name the conduction band. Where a strain splits either edge, dipoles and slopes take its mean. The barrier is the saddle's energy over the lowest form's, which needn't lie beside it, and leaves out the defect's formation. The migration dipole is the saddle's less the mean over the lowest form's orientations, and a positive migration volume means that pressure raises the barrier. Under biaxial strain the crystal is a film on the named plane with a free face, and under uniaxial stress a bar along the named direction with free sides, both by linear elasticity. Slopes are for the printed orientation under each equivalent plane or direction. The series takes at each sign the one that lowers the energy most, as if the defect could turn, and does so for the form and the saddle separately, so it gives the easiest copy of this hop, which needn't be enough for long-range travel. The barrier's slopes hold only while a strain splits the lowest form's orientations by less than kT.", "notes": ["This charge needn't be the stable one at a given Fermi level.", "The series changes the barrier by more than the margin at which the search met another form. No such rival was strained, so at the larger strains this needn't be the barrier to travel.", "At a uniaxial strain of -1% in r²SCAN, the lowest form may have changed its form, as an atom moved 0.24 Å and its energy is 59 meV lower than the stresses account for.", "At a uniaxial strain of +1% in r²SCAN, the lowest form may have changed its form, as an atom moved 0.24 Å and its energy is 74 meV lower than the stresses account for.", "In HSE06 the program doubted the state or energy of the saddle (lower_magnetic_state).", "At some strains the program doubted the state or energy of the saddle (changed_orbitals, replaced_spins)."], "host_crystal": {"space_group": "Fd-3m", "a_b_c_Å": {"r²SCAN": [3.56, 3.56, 3.56], "HSE06": [3.545, 3.545, 3.545], "PBEsol": [3.554, 3.554, 3.554]}, "volume_per_atom_Å3": {"r²SCAN": 5.64, "HSE06": 5.57, "PBEsol": 5.61}, "bulk_modulus_GPa": {"r²SCAN": 451, "HSE06": 471, "PBEsol": 451}, "elastic_constants_in_r²SCAN_GPa": {"C11": 1114, "C12": 120, "C44": 588}, "band_gap_eV": {"r²SCAN": 4.36, "HSE06": 5.33, "PBEsol": 4.03}, "gap_under_pressure_meV_per_GPa": {"r²SCAN": 5.2, "HSE06": 5.3, "PBEsol": 5.0}}, "lowest_form": {"charge": 1, "net_spin_μB": 0, "structure_in_r²SCAN": {"point_group_within_0.04_Å": "3", "in_words": "One Mn lies between the sites, with 10 C at 1.75 to 1.97 Å. The host's other largest moves are C by 0.33 Å, C by 0.33 Å and C by 0.33 Å.", "nearest_atoms_Å": ["Mn 0.00 0.00 0.00", "C -1.01 1.01 -1.01", "C -1.16 -0.78 1.07", "C 1.07 1.16 0.78", "C 0.78 -1.07 -1.16", "C -0.22 -0.04 1.89", "C 0.04 -1.89 -0.22", "C 1.89 0.22 0.04", "C -0.06 -0.01 -1.97", "C -1.97 0.06 0.01", "C 0.01 1.97 -0.06"]}, "Bader_charges_and_volumes_in_r²SCAN": "Mn +0.98 e and 6.1 Å³", "elastic_dipole_eV": {"r²SCAN": [44.0, 44.0, 44.0, 7.9, -7.9, 7.9], "HSE06": [43.8, 43.8, 43.8, 6.8, -6.8, 6.8], "PBEsol": [43.0, 43.0, 43.0, 7.6, -7.6, 7.6]}, "relaxation_volume_Å3": {"r²SCAN": 15.6, "HSE06": 14.9, "PBEsol": 15.3}, "relaxation_volume_with_the_Fermi_level_at_the_conduction_band_Å3": {"r²SCAN": 16.5, "HSE06": 15.8, "PBEsol": 16.1}}, "saddle": {"charge": 1, "net_spin_μB": 0, "structure_in_r²SCAN": {"point_group_within_0.04_Å": "2", "in_words": "One Mn lies between the sites, with 2 C at 1.60 Å, 2 C at 1.79 Å, 2 C at 1.98 Å and 2 C at 2.25 Å. One C has 2 C at 1.40 to 1.43 Å and 1 Mn at 1.60 Å, and lies 0.47 Å from a site of C, which in the perfect crystal has 4 neighbours at a mean 1.54 Å. The host's other largest moves are C by 0.47 Å.", "nearest_atoms_Å": ["C 0.76 0.07 0.26", "Mn -0.76 -0.07 -0.26", "C 1.32 1.00 1.14", "C 1.32 -0.83 -0.71", "C -0.61 1.44 -0.78", "C -1.66 -0.03 -1.80", "C -0.72 -0.97 1.29", "C -2.50 -0.84 -0.77", "C -1.53 -1.82 0.26", "C -1.51 2.00 0.19"]}, "Bader_charges_and_volumes_in_r²SCAN": "Mn +0.98 e and 6.3 Å³; C -0.20 e and 5.9 Å³", "elastic_dipole_eV": {"r²SCAN": [50.6, 50.6, 43.3, -9.1, 9.1, 7.2], "HSE06": [49.9, 49.9, 44.8, -11.4, 11.4, 5.3], "PBEsol": [48.7, 48.7, 42.2, -7.8, 7.8, 7.6]}, "relaxation_volume_Å3": {"r²SCAN": 17.1, "HSE06": 16.4, "PBEsol": 16.5}, "relaxation_volume_with_the_Fermi_level_at_the_conduction_band_Å3": {"r²SCAN": 17.9, "HSE06": 17.3, "PBEsol": 17.3}}, "hop": {"largest_moves_between_its_ends": "Mn by (0.9, -0.9, -1.0) Å", "barrier_eV": {"r²SCAN": 2.12, "HSE06": 1.97, "PBEsol": 2.41}, "migration_dipole_eV": {"r²SCAN": [6.5, 6.5, -0.7, -9.1, 9.1, 7.2], "HSE06": [6.1, 6.1, 1.0, -11.4, 11.4, 5.3], "PBEsol": [5.7, 5.7, -0.8, -7.8, 7.8, 7.6]}, "migration_volume_Å3": {"r²SCAN": 1.5, "HSE06": 1.5, "PBEsol": 1.3}, "slopes_of_the_barrier": {"meV_per_%_of_biaxial_strain": {"(0 0 1)": {"r²SCAN": -132, "HSE06": -120, "PBEsol": -116}, "(0 1 0), (1 0 0)": {"r²SCAN": -44, "HSE06": -57, "PBEsol": -34}}, "meV_per_%_of_strain_under_uniaxial_stress": {"[1 1 0]": {"r²SCAN": -138, "HSE06": -112, "PBEsol": -135}, "[1 -1 0]": {"r²SCAN": 8, "HSE06": -6, "PBEsol": 20}, "[1 0 -1], [0 1 1]": {"r²SCAN": 70, "HSE06": 87, "PBEsol": 62}, "[1 0 1], [0 1 -1]": {"r²SCAN": -114, "HSE06": -143, "PBEsol": -96}}}, "classical_rates_with_an_assumed_prefactor_of_1e13_per_s": {"at_400_°C": {"log10_of_hops_per_s": {"r²SCAN": -2.9, "HSE06": -1.8, "PBEsol": -5.1}, "factor_at_1_GPa_of_pressure": {"r²SCAN": 0.85, "HSE06": 0.85, "PBEsol": 0.87}, "range_of_the_methods_in_decades": 3.3}, "at_1000_°C": {"log10_of_hops_per_s": {"r²SCAN": 4.6, "HSE06": 5.2, "PBEsol": 3.5}, "factor_at_1_GPa_of_pressure": {"r²SCAN": 0.92, "HSE06": 0.92, "PBEsol": 0.93}, "range_of_the_methods_in_decades": 1.7}}}, "agreement_of_the_methods": "Each of the defect's volumes and slopes has 3 methods. Of the 11 that aren't close to zero, they differ on the sign of 1 (the uniaxial slope for the barrier on [1 -1 0]), and their range is a median 16% of the largest size.", "series_in_r²SCAN": {"hydrostatic_pressure": {"volume_change_%": [-1.5, 0.0, 1.5], "pressure_GPa": [6.98, 0.0, -6.57], "lowest_form": {"mean_distance_from_Mn_to_its_7_nearest_C_Å": [1.815, 1.824, 1.833]}, "saddle": {"mean_distance_from_Mn_to_its_4_nearest_C_Å": [1.689, 1.696, 1.704]}, "barrier_eV": [2.181, 2.119, 2.051]}, "biaxial_strain_on_(0 0 1)_unless_another_is_named": {"strain_%": [-2.0, -1.0, 0.0, 1.0, 2.0], "stress_GPa": [-26.09, -12.55, 0.0, 11.63, 22.39], "volume_change_per_unit_strain": 1.78, "lowest_form": {"mean_distance_from_Mn_to_its_7_nearest_C_Å": [1.803, 1.813, 1.824, 1.835, 1.846]}, "saddle": {"plane": ["(0 1 0)", "(0 1 0)", null, "(0 0 1)", "(0 0 1)"], "mean_distance_from_Mn_to_its_4_nearest_C_Å": [1.68, 1.688, 1.696, 1.703, 1.71]}, "barrier_eV": [2.221, 2.169, 2.119, 1.982, 1.837]}, "uniaxial_stress_along_[1 1 0]_unless_another_is_named": {"strain_%": [-1.0, 0.0, 1.0], "stress_GPa": [-12.31, 0.0, 11.54], "volume_change_per_unit_strain": 0.88, "lowest_form": {"direction": ["[1 -1 0]", null, "[1 1 0]"], "mean_distance_from_Mn_to_its_7_nearest_C_Å": [1.835, 1.824, 1.847]}, "saddle": {"direction": ["[1 0 -1]", null, "[1 1 0]"], "mean_distance_from_Mn_to_its_4_nearest_C_Å": [1.696, 1.696, 1.7]}, "barrier_eV": [2.262, 2.119, 2.225]}}, "run_times": ["r²SCAN relaxation and search for lower states of the perfect supercell, in the DFT code (256 atoms): 198 s on 8 vCPUs (AMD EPYC).", "r²SCAN relaxation and search for lower states, in the DFT code, 2 runs (257 atoms): 214 to 232 s each on 8 vCPUs (AMD EPYC).", "r²SCAN relaxations and searches for lower states under strain of the perfect supercell, in the DFT code, 6 runs (256 atoms): 145 to 320 s each on 8 vCPUs (AMD EPYC).", "r²SCAN relaxations and searches for lower states under strain, in the DFT code (257 atoms): 1,816 s on 8 vCPUs (AMD EPYC).", "r²SCAN saddle search and search for lower states, in the DFT code (257 atoms): 1,480 s on 8 vCPUs (AMD EPYC).", "r²SCAN saddle searches and searches for lower states under strain, in the DFT code (257 atoms): 9,889 s on 8 vCPUs (AMD EPYC).", "HSE06 relaxation and search for lower states of the perfect supercell, in the DFT code (256 atoms): 571 s on 8 vCPUs (AMD EPYC).", "HSE06 relaxation and search for lower states, in the DFT code (257 atoms): 3,318 s on 8 vCPUs (Intel Xeon).", "HSE06 saddle search and search for lower states, in the DFT code (257 atoms): 6,564 s on 8 vCPUs (AMD EPYC).", "PBEsol relaxation and search for lower states of the perfect supercell, in the DFT code (256 atoms): 39 s on 8 vCPUs (AMD EPYC).", "PBEsol relaxation and search for lower states, in the DFT code (257 atoms): 201 s on 8 vCPUs (Intel Xeon).", "PBEsol saddle search and search for lower states, in the DFT code (257 atoms): 256 s on 8 vCPUs (Intel Xeon)."]}